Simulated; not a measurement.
{"formula": "FeGe", "space_group": "Pnma", "property": "relaxed structure and formation energy", "method": {"name": "r²SCAN", "program": "dft", "known_error": "On magnetic metals in our tests, it missed measured formation enthalpies by 0.08 eV per atom and volumes by 2% on average. Its competing phases and elements may have used any of our builds. Put on one zero, their energies agreed within 0.13 meV per atom in nine of ten, but about one magnetic run in fifty ended in another state."}, "notes": ["A learned potential took the relaxation's first steps, and DFT finished it. No distortion of lower symmetry was looked for, except any that an order of spins or orbitals brings, so the crystal may be unstable against one.", "The hull is built from a list of measured and predicted phases of these elements, in the same method. Most of those were relaxed by a learned potential and then loosely by DFT, which in a few left the potential's cell as it was.", "In our tests the cohesive energies of 22 transition metals missed by 0.4 eV per atom on average, and a compound carries its elements' errors in proportion.", "The states at the Fermi level are averaged over about 0.1 eV.", "The formation energy is relative to ferromagnetic bcc Fe and diamond Ge.", "r²SCAN puts the magnetic metals Cr, Fe and Co too low in energy beside many of their compounds, so one that has been made can seem unstable, most of all where that element is among its competing phases. In our tests, the formation energies of CoSb, Co₂P, Zr₂Co, HfCo₂, FeGe, FeSi and Cr₃Si lay about 0.1 to 0.2 eV per atom above measured ones, but those of Pt's alloys with Cr or Fe (CrPt₃, FePt, FePt₃ and Fe₃Pt) lay about as far below.", "r²SCAN can give a metal moments that are too large, or that the real one lacks, and can choose the wrong order."], "values": {"formation_energy_eV_per_atom": 0.063, "energy_above_hull_meV_per_atom": 113, "cohesive_energy_eV_per_atom": 4.21, "band_gap_eV": 0.0, "states_at_fermi_level_per_eV_per_atom": 0.33, "unenhanced_sommerfeld_coefficient_mJ_per_K2_per_mol_of_atoms": 0.78, "density_g_per_cm3": 7.72, "volume_Å3_per_atom": 13.81, "magnetic_order": "ferromagnetic", "kind_of_order_is_decided_in_this_method": true, "net_moment_μB_per_formula_unit": 2.02, "dimensions_of_bonding": 3, "is_polar": false, "nearest_neighbours_Å": {"Fe–Ge": 2.38}, "neighbours": {"Fe": "6 Ge at 2.38 to 2.62 Å and 2 Fe at 2.61 Å", "Ge": "6 Fe at 2.38 to 2.62 Å and 2 Ge at 2.74 Å"}, "lowest_mixture_of_other_formulas": [{"formula": "Fe3Ge", "space_group": "Pm-3m", "share_of_atoms": 0.667, "formation_energy_eV_per_atom": -0.075, "structure_is_from": "the Materials Project"}, {"formula": "Ge", "share_of_atoms": 0.333}], "energy_above_that_mixture_meV_per_atom": 113}, "measured": ["Measured on FeGe (P213): Sommerfeld coefficient 5.3 mJ/(K² mol of atoms) (at low temperatures, from the heat capacity, on single crystals).", "Measured on FeGe (hexagonal kagome (CoSn type), P6/mmm): band gap 0 eV (metallic, no gap).", "Measured on FeGe (B20, P213): saturation moment per atom 0.5 μB (bulk, field-saturated helimagnet).", "Measured on FeGe (cubic B20, P213): saturation moment per atom 0.5 μB.", "Measured on FeGe (P213): volume 12.89 Å³/atom (diffraction)."], "structure": {"cell": {"a": 5.67, "b": 3.259, "c": 5.979}, "sites": [["Fe", "4c", 0.0055, 0.25, 0.1705], ["Ge", "4c", 0.1767, 0.25, 0.5772]], "relaxed_in": "r²SCAN", "before_relaxation": {"source": "a calculated one from the Alexandria database", "space_group": "Pnma", "cell": {"a": 5.658, "b": 3.183, "c": 6.066}, "sites": [["Fe", "4c", 0.006, 0.25, 0.1805], ["Ge", "4c", 0.1848, 0.25, 0.5715]]}}, "notes_on_the_results": {"notes": ["Another structure of this formula, one from the Materials Project in space group P6/mmm, lies 54 meV per atom below the crystal. That structure has a formation energy of 0.009 eV per atom and 14.7 Å³ per atom, and is listed with 6 atoms in its primitive cell. On its own mesh of k-points, that structure's gap is zero in r²SCAN. The Materials Project or the COD lists a sample in that space group.", "Another structure of this formula, a measured one (COD 1524803) in space group P2_13, lies 51 meV per atom above the crystal.", "The relaxed crystal is itself among the listed phases, one built by analogy with a form of NiGe."]}, "run_times": {"relaxation_and_ground_state": ["The learned potential PET-OMat, first guess at the structure, which DFT may not use (8 atoms): 8 s on 4 vCPUs (AMD EPYC).", "r²SCAN single point, 10 runs (8 atoms): from 9 s (400 k-points, light settings) to 32 s (400 k-points, spin-polarised, light settings) on 4 vCPUs (AMD EPYC), summing to 3.1 min.", "r²SCAN single point, 14 runs (spin-polarised): from 7 s (8 atoms, 350 k-points, light settings) to 22 s (16 atoms, 400 k-points) on 16 vCPUs (AMD EPYC), summing to 2.9 min.", "r²SCAN relaxation, 5 runs (spin-polarised): from 12 s (8 atoms, 360 k-points, 6 steps) to 37 s (16 atoms, 200 k-points, 7 steps) on 16 vCPUs (AMD EPYC), summing to 2.2 min.", "r²SCAN single point with band energies (8 atoms, 792 k-points, bands at 312 k-points, spin-polarised): 19 s on 16 vCPUs (AMD EPYC).", "Together these used 99 vCPU-minutes."]}}